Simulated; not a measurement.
{"guest": "Rh", "face": "TaSi₂(10-12)", "about": "Rh in place of Si, from the face inwards. That bears on whether it gathers at the face of a growing film of TaSi2, or is buried in it. The face was cut from the crystal with a = 4.80, c = 6.59 Å, with Si outermost.", "method": "Plane-wave PAW DFT in VASP 6.6.1, with its usual datasets at 450 eV. rev-vdW-DF2 made the structures, from the proposals of the learned potential PET-MAD. RPBE, BEEF-vdW and r²SCAN+rVV10 are single points on those, with all lengths scaled to each one's own lattice. The face is an ideal one, in a small cell with no other defect, and energies are electronic unless they say otherwise. The slab is Ta24Si52, 10.2 Å thick with its lowest 24 atoms held, in a cell of 1.02 nm² by 23.9 Å. Its k-mesh is 2×2 shifted for structures and 4×3 shifted for energies, which are extrapolated from a Gaussian smearing of 0.2 eV, and have a dipole correction. The slab's runs have no spin, and each state was tested for a magnet from one start in rev-vdW-DF2. As the clean slab relaxed, an atom moved by 0.37 Å from the ideal cut. Against rev-vdW-DF2's, lengths are +0.6% in RPBE, +0.0% in BEEF-vdW, -0.5% in r²SCAN+rVV10. The guest is counted from solid Rh, and the atom that it replaces from solid Si, which needn't be in equilibrium with this compound.", "search": "One Si atom was replaced in each of 4 of its planes. At each site, PET-MAD relaxed 32 starts up to 1.5 Å off the site, and DFT the lowest one or two that stayed within 2.4 Å of it and left the other atoms on theirs. Any structure in which whole planes of the film had slid was set aside, even if lower, since these values are for the unfaulted film. The guest may be lower between the atoms, on top of the face, or where a neighbour has filled the site, none of which is sought here, and nor is any barrier.", "known_errors": ["Our check against measurements, mostly quoted ones, had only lone atoms in pure metals, with no halogen and only two on a lattice site. It added the interstitials' zero-point energies. For the deepest H's energy against the enthalpy of solution in the bulk, in 14 cases (H), rev-vdW-DF2 was off by a mean 0.11 eV (24% of their mean size), and by 21% in the changes between them, which met our mark. The first figure is 42% in RPBE, 52% in BEEF-vdW and 23% in r²SCAN+rVV10. For the face's state against the deepest, beside the enthalpy of segregation, in 15 cases (C, S, Si and H), rev-vdW-DF2 was off by a mean 0.29 eV (23% of their mean size), and by 56% in the changes between them, which missed our mark. The first figure is 25% in RPBE, 25% in BEEF-vdW and 30% in r²SCAN+rVV10. Those on a lattice site were off by 0.70 eV (50%) and 0.75 eV (79%), against measurements that we had marked beforehand as weak.", "In random samples, the differences between a case's states and tops moved by a mean 0.01 eV (1% of their mean size) and at most 0.10 eV, in 174 cases, with two more k-points each way in rev-vdW-DF2. Lone atoms' formation energies then moved by a mean 0.01 eV (1% of their mean size) and at most 0.14 eV, in 171 cases. The Bader charges' grid wasn't tested.", "Our DFT code, a second code with its own datasets, differed on the energies between states and tops by a mean 0.02 eV (1% of their mean size) and at most 0.14 eV, in 122 cases, and in r²SCAN+rVV10 by a mean 0.02 eV (1% of their mean size) and at most 0.15 eV, in 122 cases. It didn't repeat the formation energies.", "On lattice sites, a larger slab moved those differences in rev-vdW-DF2 by a mean 0.11 eV (13% of their mean size) and at most 0.53 eV, in 18 cases, and the formation energies by a mean 0.09 eV (5% of their mean size) and at most 0.59 eV, in 20 cases.", "Between the atoms, a larger slab moved those differences in rev-vdW-DF2 by a mean 0.08 eV (4% of their mean size) and at most 0.37 eV, in 9 cases, and the formation energies by a mean 0.05 eV (4% of their mean size) and at most 0.20 eV, in 9 cases.", "With three times the starts, on the same potential, 1 of 119 states and 1 of 15 tops were new or over 0.05 eV lower."], "sites": [{"site_under_the_outermost_atoms_Å": 0.0, "the_guest_lies": "beside or over the vacancy, rather than in it", "formation_energy_eV": {"rev-vdW-DF2": 1.16, "RPBE": 0.9, "BEEF-vdW": 0.97, "r²SCAN+rVV10": 1.21, "range": "0.31 eV, 29% of their mean size", "signs": "agree"}, "energy_over_that_at_4.2_Å_eV": {"rev-vdW-DF2": 0.02, "RPBE": -0.17, "BEEF-vdW": -0.2, "r²SCAN+rVV10": -0.05, "range": "0.22 eV, 200% of their mean size", "signs": "too near zero to tell"}, "in_rev-vdW-DF2": {"move_off_the_site_Å": 1.36, "height_over_the_clean_face's_outermost_atoms_Å": 0.1, "nearest_neighbours_Å": {"Si": [2.29, 2.32], "Ta": [2.62, 2.67]}, "bader_charge_e": -1.05, "largest_move_of_a_film_atom_Å": 0.34, "it_and_its_neighbours_Å": "Rh 0.00 0.00 0.10; Si -0.40 0.10 -2.15; Si -0.20 -2.29 -0.20; Ta 2.06 -0.97 -1.21; Ta -1.56 1.97 -0.80"}}, {"site_under_the_outermost_atoms_Å": 0.4, "the_guest_lies": "in the site", "formation_energy_eV": {"rev-vdW-DF2": 0.76, "RPBE": 0.52, "BEEF-vdW": 0.52, "r²SCAN+rVV10": 0.77, "range": "0.25 eV, 39% of their mean size", "signs": "agree"}, "energy_over_that_at_4.2_Å_eV": {"rev-vdW-DF2": -0.38, "RPBE": -0.54, "BEEF-vdW": -0.65, "r²SCAN+rVV10": -0.5, "range": "0.27 eV, 52% of their mean size", "signs": "agree"}, "in_rev-vdW-DF2": {"move_off_the_site_Å": 0.27, "height_over_the_clean_face's_outermost_atoms_Å": -0.25, "nearest_neighbours_Å": {"Si": [2.45, 2.55, 2.67], "Ta": [2.66, 2.78, 2.98]}, "bader_charge_e": -0.78, "largest_move_of_a_film_atom_Å": 0.45, "it_and_its_neighbours_Å": "Rh 0.00 0.00 -0.25; Si 0.98 -0.66 -2.40; Si 0.97 -2.34 -0.51; Ta -1.45 -1.76 -1.61; Si -0.16 2.14 -1.84; Ta 2.26 1.26 -1.25; Ta -2.55 1.21 -1.20"}}, {"site_under_the_outermost_atoms_Å": 1.9, "the_guest_lies": "in the site", "formation_energy_eV": {"rev-vdW-DF2": 0.71, "RPBE": 0.67, "BEEF-vdW": 0.75, "r²SCAN+rVV10": 0.83, "range": "0.16 eV, 22% of their mean size", "signs": "agree"}, "energy_over_that_at_4.2_Å_eV": {"rev-vdW-DF2": -0.43, "RPBE": -0.39, "BEEF-vdW": -0.42, "r²SCAN+rVV10": -0.43, "range": "0.04 eV, 10% of their mean size", "signs": "agree"}, "in_rev-vdW-DF2": {"move_off_the_site_Å": 0.09, "height_over_the_clean_face's_outermost_atoms_Å": -1.87, "nearest_neighbours_Å": {"Si": [2.5, 2.52, 2.62, 2.74, 2.86], "Ta": [2.63, 2.65, 2.71, 2.74, 2.92]}, "bader_charge_e": -0.95, "largest_move_of_a_film_atom_Å": 0.14, "it_and_its_neighbours_Å": "Rh 0.00 0.00 -1.87; Si 1.10 1.13 0.07; Si 0.04 -2.06 -0.42; Si -1.18 -1.86 -3.29; Ta -1.27 2.00 -0.71; Ta 2.35 -1.00 -1.18; Ta -2.44 -1.00 -1.23; Ta 1.17 -0.82 -4.20; Si 2.26 1.18 -2.87; Si -2.41 1.15 -2.90; Ta -0.05 2.25 -3.72"}}, {"site_under_the_outermost_atoms_Å": 4.2, "the_guest_lies": "in the site", "formation_energy_eV": {"rev-vdW-DF2": 1.14, "RPBE": 1.07, "BEEF-vdW": 1.17, "r²SCAN+rVV10": 1.26, "range": "0.19 eV, 16% of their mean size", "signs": "agree"}, "in_rev-vdW-DF2": {"move_off_the_site_Å": 0.16, "height_over_the_clean_face's_outermost_atoms_Å": -4.0, "nearest_neighbours_Å": {"Si": [2.47, 2.6, 2.61, 2.62, 2.76], "Ta": [2.66, 2.74, 2.8, 2.85, 2.85]}, "bader_charge_e": -0.91, "largest_move_of_a_film_atom_Å": 0.24, "it_and_its_neighbours_Å": "Rh 0.00 0.00 -4.00; Si 0.01 2.36 -3.27; Si -0.10 -2.14 -2.52; Si 1.12 -1.84 -5.47; Si 2.22 1.00 -4.97; Ta -0.08 0.29 -1.35; Ta 2.39 -1.13 -3.29; Si -2.40 1.00 -4.94; Ta -1.25 -0.89 -6.34; Ta -2.50 -1.15 -3.27; Ta -0.04 2.13 -5.89"}}], "run_times": ["rev-vdW-DF2 single points on a crystal at several volumes in VASP, 3 runs (1 to 9 atoms): 361 to 716 s each on 16 vCPUs (AMD EPYC).", "RPBE single points on a crystal at several volumes in VASP, 3 runs (1 to 9 atoms): 23 to 119 s each on 16 vCPUs (AMD EPYC, Intel Xeon).", "BEEF-vdW single points on a crystal at several volumes in VASP, 3 runs (1 to 9 atoms): 242 to 758 s each on 16 vCPUs (AMD EPYC, Intel Xeon).", "r²SCAN+rVV10 single points on a crystal at several volumes in VASP, 3 runs (1 to 9 atoms): 82 to 454 s each on 16 vCPUs (AMD EPYC).", "a search with the learned potential PET-MAD, 5 runs (76 atoms): 59 to 89 s each on 16 vCPUs (AMD EPYC).", "rev-vdW-DF2 relaxation of a slab in VASP, with the learned potential PET-MAD choosing the steps, 8 runs (76 atoms): 427 to 830 s each on 16 vCPUs (AMD EPYC, Intel Xeon).", "rev-vdW-DF2 single point on a slab in VASP, with Bader's charges by critic2, 6 runs (76 atoms): 535 to 809 s each on 16 vCPUs (AMD EPYC, Intel Xeon).", "RPBE, BEEF-vdW and r²SCAN+rVV10 single points on a slab in VASP, 5 runs (76 atoms): 2,071 to 4,070 s each on 16 vCPUs (AMD EPYC, Intel Xeon).", "rev-vdW-DF2 test for spin in VASP, 5 runs (76 atoms): 617 to 804 s each on 16 vCPUs (AMD EPYC, Intel Xeon)."]}